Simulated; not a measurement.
{"formula": "NaIn2TiI6", "space_group": "P1", "property": "band gap", "method": {"name": "HSE06, without phonons or spin–orbit coupling, but for the values that name the coupling", "program": "dft", "known_error": "In our tests on 44 magnetic insulators of 3d metals, HSE06 missed the measured gap, mostly an edge of absorption, by 0.7 eV on average, and was usually too wide."}, "notes": ["The least direct gap is taken within one spin.", "HSE06 can hold up moments and open a false gap in a compound that is really a metal, as many with one d electron or a mixed valence are.", "That is with the moments along c, and is only an estimate, since a magnet's band edges may be other states in the two methods.", "Coordinates of k are in the reciprocal axes of the conventional cell.", "The remaining notes are on the crystal's structure and ground state.", "r²SCAN+U+rVV10 can choose the wrong magnetic order, or give one to a crystal that really has none.", "A U can give moments to a compound with one d electron that really has none, as it does the metal SrVO₃, and VO₂, whose ions really pair.", "With a U, an order of the d orbitals can distort a crystal far more than it really does."], "caution": "The crystal's structure or ground state is in some doubt; see the notes after the results.", "values": {"band_gap_eV": 1.78, "gap_type": "indirect", "valence_top_at": "zone-boundary point k = (0.5, 0.5, 0)", "conduction_bottom_at": "Γ", "least_direct_gap_eV": 1.9, "least_direct_gap_at": "zone-boundary point k = (0, 0, 0.5)", "band_gap_with_spin_orbit_eV": 1.76, "sizes_of_the_largest_moments_within_atomic_spheres_μB": {"Ti": 0.93}}, "structure": {"cell": {"a": 8.056, "b": 8.059, "c": 8.08, "alpha": 61.24, "beta": 61.09, "gamma": 61.32}, "sites": [["Na", "1a", 0, 0, 0], ["In", "1a", 0.2141, 0.2099, 0.2124], ["In", "1a", 0.7242, 0.7211, 0.7271], ["Ti", "1a", 0.5065, 0.5058, 0.5048], ["I", "1a", 0.1847, 0.3535, 0.7366], ["I", "1a", 0.2915, 0.8373, 0.6456], ["I", "1a", 0.3544, 0.7428, 0.1802], ["I", "1a", 0.6481, 0.2887, 0.8384], ["I", "1a", 0.7392, 0.182, 0.3551], ["I", "1a", 0.8385, 0.6461, 0.2892]], "relaxed_in": "r²SCAN+U+rVV10 (U = 1.4 eV on Ti)", "starting_structure": "a calculated one from the Alexandria database"}, "ground_state": {"method": "r²SCAN+U+rVV10", "program": "dft", "energy_above_hull_meV_per_atom": 65, "band_gap_eV": 1.1, "band_gap_with_spin_orbit_eV": 1.08, "magnetic_order": "ferromagnetic", "kind_of_order_is_decided_in_this_method": false}, "notes_on_the_results": {"notes": ["Both edges belong to the majority spin.", "The gap with spin–orbit coupling is HSE06's, less the 0.02 eV that the coupling takes from the gap in r²SCAN+U+rVV10 on this structure.", "The remaining notes are on the crystal's structure and ground state.", "The crystal's structure is within 0.1 Å of space group R3.", "The crystal's relaxation began in space group R3 with 10 atoms in the primitive cell, and didn't keep that symmetry.", "The magnetic order is undecided, since the lowest states are too close to rank with confidence. The spins lie 8.1 Å or more apart and hardly couple, so they would be paramagnetic at all but the lowest temperatures.", "The gap depends on the order: in r²SCAN+U+rVV10 and on the same k-points, another state, with opposed spins and no net moment, has a gap that is 0.15 eV wider."]}, "run_times": {"this_property": ["HSE06 single point with band energies (10 atoms, 3×3×3 k-mesh, bands at 8 k-points, spin-polarised): 3.0 min on 16 vCPUs (Intel Xeon)."]}}